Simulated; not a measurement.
{"series": "Core levels after adsorption of SiH2(NHtBu)2 on hydroxylated amorphous oxides", "what_changes": "the oxide", "about": "These values are gathered from the members' own records, and the series may have further members that aren't given here. A pair of members is compared in the methods that have both. The methods disagree on it if two put it in opposite orders, each by more than any stated margin, and it's otherwise too close to tell if one is within that margin. Signs are counted likewise. A percentage is null where the mean size is within the margin. Agreement between methods doesn't show that they're right.", "quantities": [{"quantity": "Si 2p3/2 binding energy from the clean face's vacuum level, in eV", "methods_and_checks": ["Plane-wave PAW DFT in VASP 6.6.1, as the difference of total energies with and without a core hole, corrected on a surface for the hole's periodic images. Each functional takes the same structure, which r²SCAN+rVV10 in our DFT code relaxed, mostly from a learned potential's proposal. Each element's binding energies are tied to one measured line, so the functionals' agreement on their size shows little, and it's their changes between members that test them. The runs have a frozen core, and on our test molecules r²SCAN's 2p shifts of Al, Si, P and S were on average 6 to 7% larger than all-electron PySCF's, by up to 0.6 eV, and some metals' were off by as large a share or more. A small shift whose initial- and final-state parts nearly cancel can be off by a larger one. A member with unlike atoms of an element gives the sort that its note names. Unless the quantity names an element, that atom can be of another element from one member to the next, as the one that binds comes first. Outside metals each face has its own zero, its vacuum level, so a change of binding energy between faces includes that of their potentials, and spectra wouldn't show it as it stands. Members can differ in their site and coverage, and their own records have the known errors."], "members": [{"member": "amorphous SiO₂ with 4.1 OH per nm²", "note": "2p3/2 of Si in SiH2(NHtBu)2 (which has no bond to the surface), bonded to 2 H and 2 N; its sort is unchecked against measurements", "r²SCAN": 106.42, "HSE06": 106.45, "PBEsol": 106.32}, {"member": "amorphous InGaZnO₄ with 6.9 OH per nm²", "note": "2p3/2 of Si in SiH2(NHtBu)2, bonded to 2 H and 2 N, and to O of the surface; its sort is unchecked against measurements", "r²SCAN": 105.47, "HSE06": 105.55, "PBEsol": 105.38}], "agreement": {"margin": 0.1, "all methods": {"on_each_member's_sign": {"agree": 2, "disagree": 0}, "on_each_pair's_order": {"agree": 1, "disagree": 0}}, "HSE06 against r²SCAN": {"on_each_member's_sign": {"agree": 2, "disagree": 0}, "on_each_pair's_order": {"agree": 1, "disagree": 0}, "mean_difference": 0.055, "mean_absolute_difference_as_percent_of_the_mean_size": 0.1, "mean_absolute_difference_in_changes_between_members_as_percent_of_their_mean_size": 5.3}, "PBEsol against r²SCAN": {"on_each_member's_sign": {"agree": 2, "disagree": 0}, "on_each_pair's_order": {"agree": 1, "disagree": 0}, "mean_difference": -0.095, "mean_absolute_difference_as_percent_of_the_mean_size": 0.1, "mean_absolute_difference_in_changes_between_members_as_percent_of_their_mean_size": 1.1}}}, {"quantity": "shift from free SiH2(NHtBu)2's Si bonded to 2 H and 2 N, in eV", "methods_and_checks": ["Plane-wave PAW DFT in VASP 6.6.1, as the difference of total energies with and without a core hole, corrected on a surface for the hole's periodic images. Each functional takes the same structure, which r²SCAN+rVV10 in our DFT code relaxed, mostly from a learned potential's proposal. Each element's binding energies are tied to one measured line, so the functionals' agreement on their size shows little, and it's their changes between members that test them. The runs have a frozen core, and on our test molecules r²SCAN's 2p shifts of Al, Si, P and S were on average 6 to 7% larger than all-electron PySCF's, by up to 0.6 eV, and some metals' were off by as large a share or more. A small shift whose initial- and final-state parts nearly cancel can be off by a larger one. A member with unlike atoms of an element gives the sort that its note names. Unless the quantity names an element, that atom can be of another element from one member to the next, as the one that binds comes first. Outside metals each face has its own zero, its vacuum level, so a change of binding energy between faces includes that of their potentials, and spectra wouldn't show it as it stands. Members can differ in their site and coverage, and their own records have the known errors."], "members": [{"member": "amorphous SiO₂ with 4.1 OH per nm²", "note": "2p3/2 of Si in SiH2(NHtBu)2 (which has no bond to the surface), bonded to 2 H and 2 N; counted from free SiH2(NHtBu)2's Si bonded to 2 H and 2 N; its sort is unchecked against measurements", "r²SCAN": 0.15, "HSE06": 0.14, "PBEsol": 0.11}, {"member": "amorphous InGaZnO₄ with 6.9 OH per nm²", "note": "2p3/2 of Si in SiH2(NHtBu)2, bonded to 2 H and 2 N, and to O of the surface; counted from free SiH2(NHtBu)2's Si bonded to 2 H and 2 N; its sort is unchecked against measurements", "r²SCAN": -0.8, "HSE06": -0.76, "PBEsol": -0.83}], "agreement": {"margin": 0.1, "all methods": {"on_each_member's_sign": {"agree": 2, "disagree": 0}, "on_each_pair's_order": {"agree": 1, "disagree": 0}}, "HSE06 against r²SCAN": {"on_each_member's_sign": {"agree": 2, "disagree": 0}, "on_each_pair's_order": {"agree": 1, "disagree": 0}, "mean_difference": 0.015, "mean_absolute_difference_as_percent_of_the_mean_size": 5.3, "mean_absolute_difference_in_changes_between_members_as_percent_of_their_mean_size": 5.3}, "PBEsol against r²SCAN": {"on_each_member's_sign": {"agree": 2, "disagree": 0}, "on_each_pair's_order": {"agree": 1, "disagree": 0}, "mean_difference": -0.035, "mean_absolute_difference_as_percent_of_the_mean_size": 7.4, "mean_absolute_difference_in_changes_between_members_as_percent_of_their_mean_size": 1.1}}}, {"quantity": "N 1s binding energy from the clean face's vacuum level, in eV", "methods_and_checks": ["Plane-wave PAW DFT in VASP 6.6.1, as the difference of total energies with and without a core hole, corrected on a surface for the hole's periodic images. Each functional takes the same structure, which r²SCAN+rVV10 in our DFT code relaxed, mostly from a learned potential's proposal. Each element's binding energies are tied to one measured line, so the functionals' agreement on their size shows little, and it's their changes between members that test them. The runs have a frozen core, and on our test molecules r²SCAN's 2p shifts of Al, Si, P and S were on average 6 to 7% larger than all-electron PySCF's, by up to 0.6 eV, and some metals' were off by as large a share or more. A small shift whose initial- and final-state parts nearly cancel can be off by a larger one. A member with unlike atoms of an element gives the sort that its note names. Unless the quantity names an element, that atom can be of another element from one member to the next, as the one that binds comes first. Outside metals each face has its own zero, its vacuum level, so a change of binding energy between faces includes that of their potentials, and spectra wouldn't show it as it stands. Members can differ in their site and coverage, and their own records have the known errors."], "members": [{"member": "amorphous SiO₂ with 4.1 OH per nm²", "note": "1s of N in SiH2(NHtBu)2 (which has no bond to the surface), bonded to H, C and Si; the mean of 1 at 403.41 and 1 at 403.95 in r²SCAN; its sort is unchecked against measurements", "r²SCAN": 403.68, "HSE06": 403.71, "PBEsol": 403.75}, {"member": "amorphous InGaZnO₄ with 6.9 OH per nm²", "note": "1s of N in SiH2(NHtBu)2, bonded to H, C and Si, and to Ga of the surface; its sort is unchecked against measurements", "r²SCAN": 403.64, "HSE06": 403.72, "PBEsol": 403.71}], "agreement": {"margin": 0.1, "all methods": {"on_each_member's_sign": {"agree": 2, "disagree": 0}, "on_each_pair's_order": {"agree": 0, "disagree": 0, "too_close_to_tell": 1}}, "HSE06 against r²SCAN": {"on_each_member's_sign": {"agree": 2, "disagree": 0}, "on_each_pair's_order": {"agree": 0, "disagree": 0, "too_close_to_tell": 1}, "mean_difference": 0.055, "mean_absolute_difference_as_percent_of_the_mean_size": 0.0, "mean_absolute_difference_in_changes_between_members_as_percent_of_their_mean_size": null}, "PBEsol against r²SCAN": {"on_each_member's_sign": {"agree": 2, "disagree": 0}, "on_each_pair's_order": {"agree": 0, "disagree": 0, "too_close_to_tell": 1}, "mean_difference": 0.07, "mean_absolute_difference_as_percent_of_the_mean_size": 0.0, "mean_absolute_difference_in_changes_between_members_as_percent_of_their_mean_size": null}}}, {"quantity": "shift from free SiH2(NHtBu)2's N bonded to H, C and Si, in eV", "methods_and_checks": ["Plane-wave PAW DFT in VASP 6.6.1, as the difference of total energies with and without a core hole, corrected on a surface for the hole's periodic images. Each functional takes the same structure, which r²SCAN+rVV10 in our DFT code relaxed, mostly from a learned potential's proposal. Each element's binding energies are tied to one measured line, so the functionals' agreement on their size shows little, and it's their changes between members that test them. The runs have a frozen core, and on our test molecules r²SCAN's 2p shifts of Al, Si, P and S were on average 6 to 7% larger than all-electron PySCF's, by up to 0.6 eV, and some metals' were off by as large a share or more. A small shift whose initial- and final-state parts nearly cancel can be off by a larger one. A member with unlike atoms of an element gives the sort that its note names. Unless the quantity names an element, that atom can be of another element from one member to the next, as the one that binds comes first. Outside metals each face has its own zero, its vacuum level, so a change of binding energy between faces includes that of their potentials, and spectra wouldn't show it as it stands. Members can differ in their site and coverage, and their own records have the known errors."], "members": [{"member": "amorphous SiO₂ with 4.1 OH per nm²", "note": "1s of N in SiH2(NHtBu)2 (which has no bond to the surface), bonded to H, C and Si; the mean of 1 at -0.14 and 1 at 0.38 in r²SCAN; counted from free SiH2(NHtBu)2's N bonded to H, C and Si; its sort is unchecked against measurements", "r²SCAN": 0.12, "HSE06": 0.15, "PBEsol": 0.08}, {"member": "amorphous InGaZnO₄ with 6.9 OH per nm²", "note": "1s of N in SiH2(NHtBu)2, bonded to H, C and Si, and to Ga of the surface; counted from free SiH2(NHtBu)2's N bonded to H, C and Si; its sort is unchecked against measurements", "r²SCAN": 0.1, "HSE06": 0.18, "PBEsol": 0.06}], "agreement": {"margin": 0.1, "all methods": {"on_each_member's_sign": {"agree": 0, "disagree": 0, "too_close_to_tell": 2}, "on_each_pair's_order": {"agree": 0, "disagree": 0, "too_close_to_tell": 1}}, "HSE06 against r²SCAN": {"on_each_member's_sign": {"agree": 1, "disagree": 0, "too_close_to_tell": 1}, "on_each_pair's_order": {"agree": 0, "disagree": 0, "too_close_to_tell": 1}, "mean_difference": 0.055, "mean_absolute_difference_as_percent_of_the_mean_size": 50.0, "mean_absolute_difference_in_changes_between_members_as_percent_of_their_mean_size": null}, "PBEsol against r²SCAN": {"on_each_member's_sign": {"agree": 0, "disagree": 0, "too_close_to_tell": 2}, "on_each_pair's_order": {"agree": 0, "disagree": 0, "too_close_to_tell": 1}, "mean_difference": -0.04, "mean_absolute_difference_as_percent_of_the_mean_size": 36.4, "mean_absolute_difference_in_changes_between_members_as_percent_of_their_mean_size": null}}}, {"quantity": "C 1s binding energy from the clean face's vacuum level, in eV", "methods_and_checks": ["Plane-wave PAW DFT in VASP 6.6.1, as the difference of total energies with and without a core hole, corrected on a surface for the hole's periodic images. Each functional takes the same structure, which r²SCAN+rVV10 in our DFT code relaxed, mostly from a learned potential's proposal. Each element's binding energies are tied to one measured line, so the functionals' agreement on their size shows little, and it's their changes between members that test them. The runs have a frozen core, and on our test molecules r²SCAN's 2p shifts of Al, Si, P and S were on average 6 to 7% larger than all-electron PySCF's, by up to 0.6 eV, and some metals' were off by as large a share or more. A small shift whose initial- and final-state parts nearly cancel can be off by a larger one. A member with unlike atoms of an element gives the sort that its note names. Unless the quantity names an element, that atom can be of another element from one member to the next, as the one that binds comes first. Outside metals each face has its own zero, its vacuum level, so a change of binding energy between faces includes that of their potentials, and spectra wouldn't show it as it stands. Members can differ in their site and coverage, and their own records have the known errors."], "members": [{"member": "amorphous SiO₂ with 4.1 OH per nm²", "note": "1s of C in SiH2(NHtBu)2 (which has no bond to the surface), bonded to N and 3 C; its sort is unchecked against measurements", "r²SCAN": 291.05, "HSE06": 291.1, "PBEsol": 291.1}, {"member": "amorphous InGaZnO₄ with 6.9 OH per nm²", "note": "1s of C in SiH2(NHtBu)2, bonded to N and 3 C; the mean of 1 at 290.53 and 1 at 290.96 in r²SCAN; its sort is unchecked against measurements", "r²SCAN": 290.74, "HSE06": 290.83, "PBEsol": 290.82}], "agreement": {"margin": 0.1, "all methods": {"on_each_member's_sign": {"agree": 2, "disagree": 0}, "on_each_pair's_order": {"agree": 1, "disagree": 0}}, "HSE06 against r²SCAN": {"on_each_member's_sign": {"agree": 2, "disagree": 0}, "on_each_pair's_order": {"agree": 1, "disagree": 0}, "mean_difference": 0.07, "mean_absolute_difference_as_percent_of_the_mean_size": 0.0, "mean_absolute_difference_in_changes_between_members_as_percent_of_their_mean_size": 12.9}, "PBEsol against r²SCAN": {"on_each_member's_sign": {"agree": 2, "disagree": 0}, "on_each_pair's_order": {"agree": 1, "disagree": 0}, "mean_difference": 0.065, "mean_absolute_difference_as_percent_of_the_mean_size": 0.0, "mean_absolute_difference_in_changes_between_members_as_percent_of_their_mean_size": 9.7}}}, {"quantity": "shift from free SiH2(NHtBu)2's C bonded to N and 3 C, in eV", "methods_and_checks": ["Plane-wave PAW DFT in VASP 6.6.1, as the difference of total energies with and without a core hole, corrected on a surface for the hole's periodic images. Each functional takes the same structure, which r²SCAN+rVV10 in our DFT code relaxed, mostly from a learned potential's proposal. Each element's binding energies are tied to one measured line, so the functionals' agreement on their size shows little, and it's their changes between members that test them. The runs have a frozen core, and on our test molecules r²SCAN's 2p shifts of Al, Si, P and S were on average 6 to 7% larger than all-electron PySCF's, by up to 0.6 eV, and some metals' were off by as large a share or more. A small shift whose initial- and final-state parts nearly cancel can be off by a larger one. A member with unlike atoms of an element gives the sort that its note names. Unless the quantity names an element, that atom can be of another element from one member to the next, as the one that binds comes first. Outside metals each face has its own zero, its vacuum level, so a change of binding energy between faces includes that of their potentials, and spectra wouldn't show it as it stands. Members can differ in their site and coverage, and their own records have the known errors."], "members": [{"member": "amorphous SiO₂ with 4.1 OH per nm²", "note": "1s of C in SiH2(NHtBu)2 (which has no bond to the surface), bonded to N and 3 C; counted from free SiH2(NHtBu)2's C bonded to N and 3 C; its sort is unchecked against measurements", "r²SCAN": -0.35, "HSE06": -0.36, "PBEsol": -0.41}, {"member": "amorphous InGaZnO₄ with 6.9 OH per nm²", "note": "1s of C in SiH2(NHtBu)2, bonded to N and 3 C; the mean of 1 at -0.90 and 1 at -0.43 in r²SCAN; counted from free SiH2(NHtBu)2's C bonded to N and 3 C; its sort is unchecked against measurements", "r²SCAN": -0.66, "HSE06": -0.64, "PBEsol": -0.69}], "agreement": {"margin": 0.1, "all methods": {"on_each_member's_sign": {"agree": 2, "disagree": 0}, "on_each_pair's_order": {"agree": 1, "disagree": 0}}, "HSE06 against r²SCAN": {"on_each_member's_sign": {"agree": 2, "disagree": 0}, "on_each_pair's_order": {"agree": 1, "disagree": 0}, "mean_difference": 0.005, "mean_absolute_difference_as_percent_of_the_mean_size": 3.0, "mean_absolute_difference_in_changes_between_members_as_percent_of_their_mean_size": 9.7}, "PBEsol against r²SCAN": {"on_each_member's_sign": {"agree": 2, "disagree": 0}, "on_each_pair's_order": {"agree": 1, "disagree": 0}, "mean_difference": -0.045, "mean_absolute_difference_as_percent_of_the_mean_size": 8.9, "mean_absolute_difference_in_changes_between_members_as_percent_of_their_mean_size": 9.7}}}, {"quantity": "shift from free SiH2(NHtBu)2's C bonded to 3 H and C, in eV", "methods_and_checks": ["Plane-wave PAW DFT in VASP 6.6.1, as the difference of total energies with and without a core hole, corrected on a surface for the hole's periodic images. Each functional takes the same structure, which r²SCAN+rVV10 in our DFT code relaxed, mostly from a learned potential's proposal. Each element's binding energies are tied to one measured line, so the functionals' agreement on their size shows little, and it's their changes between members that test them. The runs have a frozen core, and on our test molecules r²SCAN's 2p shifts of Al, Si, P and S were on average 6 to 7% larger than all-electron PySCF's, by up to 0.6 eV, and some metals' were off by as large a share or more. A small shift whose initial- and final-state parts nearly cancel can be off by a larger one. A member with unlike atoms of an element gives the sort that its note names. Unless the quantity names an element, that atom can be of another element from one member to the next, as the one that binds comes first. Outside metals each face has its own zero, its vacuum level, so a change of binding energy between faces includes that of their potentials, and spectra wouldn't show it as it stands. Members can differ in their site and coverage, and their own records have the known errors."], "members": [{"member": "amorphous SiO₂ with 4.1 OH per nm²", "note": "1s of C in SiH2(NHtBu)2 (which has no bond to the surface), bonded to 3 H and C; counted from free SiH2(NHtBu)2's C bonded to 3 H and C; its sort is unchecked against measurements", "r²SCAN": -0.28, "HSE06": -0.28, "PBEsol": -0.3}, {"member": "amorphous InGaZnO₄ with 6.9 OH per nm²", "note": "1s of C in SiH2(NHtBu)2, bonded to 3 H and C; counted from free SiH2(NHtBu)2's C bonded to 3 H and C; its sort is unchecked against measurements", "r²SCAN": -0.5, "HSE06": -0.48, "PBEsol": -0.48}], "agreement": {"margin": 0.1, "all methods": {"on_each_member's_sign": {"agree": 2, "disagree": 0}, "on_each_pair's_order": {"agree": 1, "disagree": 0}}, "HSE06 against r²SCAN": {"on_each_member's_sign": {"agree": 2, "disagree": 0}, "on_each_pair's_order": {"agree": 1, "disagree": 0}, "mean_difference": 0.01, "mean_absolute_difference_as_percent_of_the_mean_size": 2.6, "mean_absolute_difference_in_changes_between_members_as_percent_of_their_mean_size": 9.1}, "PBEsol against r²SCAN": {"on_each_member's_sign": {"agree": 2, "disagree": 0}, "on_each_pair's_order": {"agree": 1, "disagree": 0}, "mean_difference": 0.0, "mean_absolute_difference_as_percent_of_the_mean_size": 5.1, "mean_absolute_difference_in_changes_between_members_as_percent_of_their_mean_size": 18.2}}}]}